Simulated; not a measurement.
{"molecule": "SnCpMe3", "what": "The cross section and rate for the ionisation of (cyclopentadienyl)trimethyltin by electrons, with its polarisability, in the gas", "formula": "C8H14Sn", "ligands": {"Cp": "cyclopentadienyl", "Me": "methyl"}, "about": "Each species is calculated as one molecule in vacuum, in its lowest form found. Molecules are chosen to fill series, and some have never been made.", "series": ["The ions of MCpMe3, in the gas", "The ions of SnMe3X, in the gas"], "method": {"structure": "The lowest form found of the neutral, a singlet, from starts that the learned potential OrbMol-v2 proposed. It was relaxed in ωB97X-D3(BJ), in PySCF.", "cross_section": "The binary-encounter-Bethe (BEB) model of Kim and Rudd (Phys. Rev. A 50, 3954), a formula with no fitted constant, on the binding and kinetic energies of Hartree–Fock orbitals from PySCF 2.15.1. Those are in def2-TZVP. The level with the largest share (99%) of the orbital that ωB97X-D3(BJ)'s ion lacks is moved to ωB97M-V's vertical ionisation energy, as is any that lies above that, and the others keep Hartree–Fock's energies, which are often too deep. The rates depend strongly on those levels, so they're rougher than the peak. It's the total over all the ions that a collision gives, but leaves out excitation followed by autoionisation. Orbitals of like energies are listed together. Atoms beyond Ne have that basis uncontracted, and SBKJC core potentials, after Huo and Kim (Chem. Phys. Lett. 319, 576). Ionisation from those cores is left out.", "on_G₀W₀'s_levels": "The same sum, on ωB97X-D3(BJ)'s orbitals in that basis, with their binding energies from PySCF's G₀W₀ (density-fitted, by analytic continuation), and with no level moved. Each estimates a band of the photoelectron spectrum, without spin–orbit coupling, though beyond about 20 eV a real band often breaks up into satellites. Levels that DFT puts deeper than 40 eV only keep DFT's energies, and are marked so. A level's make-up is Löwdin's, in the free atoms' orbitals.", "dipole_and_polarisability": "ωB97M-V without its VV10 term, in PySCF, with all electrons in x2c-TZVPPall and diffuse functions. The polarisability is the electronic part alone, from the dipole in small static fields."}, "checks_against_measurements": ["On 13 measured peak cross sections of main-group molecules (etchants, CO2 and halides of Si, Ga, Ge and Sn), BEB on Hartree–Fock's levels is off by a mean of 1.54 Å² (20.6%), and it misses the limits that were set beforehand (20% in values, 50% in their differences, and 85% of those with the right sign). Its mean signed error is -9.8%, and its largest is 3.71 Å². Its differences between related molecules are 38% off, and 10 of the 11 that are clearly not zero have the right sign. On those 13, BEB on G₀W₀'s levels is off by 22.7%, and misses the limits too. On 7 more (alcohols, oxides of nitrogen and C2H2), which are too few to judge, the two are off by 12.5% and 20.6%, or 16.1% and 19.5% with a rough value for SiMe4.", "The rates, and the cross sections away from the peak, aren't checked.", "On 240 measured photoelectron bands up to 20 eV, of 50 small closed-shell molecules with no metal (matched in order), G₀W₀ is off by a mean of 0.24 eV (1.6%) and at most 1.0 eV, which passes the limit of 3% that was set beforehand. On 58 measured first bands of closed shells, many with heavy atoms, G₀W₀ is off by a mean of 0.15 eV (1.3%) and at most 0.5 eV, which passes the limit of 3% that was set beforehand. Radicals' aren't checked.", "On 16 measured polarisabilities (of hydrides, halides, three metallocenes and OsO4), ωB97M-V is off by a mean of 0.31 Å³ (3.6%), which passes the limit of 6% that was set beforehand, as do its trends. It had no case like this one, so this counts as unchecked."], "vertical_ionisation_energy_eV": {"ωB97M-V": 7.94, "PBE0-D3(BJ)": 7.82, "r²SCAN-D4": 7.72, "B2GP-PLYP-D3(BJ)": 7.96}, "Hartree–Fock_orbitals_[binding_eV,kinetic_eV,electrons]": [[8.1, 28.9, 2, "moved to the ionisation energy"], [9.1, 27.7, 2], [10.7, 25.8, 4], [12.7, 27.5, 2], [13.9, 35.6, 4], [14.4, 31.9, 2], [14.7, 26.7, 6], [14.9, 30.3, 2], [15.1, 25.6, 4], [15.2, 23.4, 2], [16.5, 18.7, 2], [18.7, 25.7, 2], [19.7, 34.9, 2], [20.0, 35.3, 2], [25.0, 33.6, 6], [25.8, 33.6, 2], [25.9, 42.0, 2], [31.2, 37.9, 2], [305.2, 435.9, 16]], "BEB_cross_section_Å²": {"8 eV": 0.0144, "10 eV": 0.676, "12 eV": 1.82, "15 eV": 3.97, "20 eV": 9.32, "30 eV": 16.9, "50 eV": 22.9, "70 eV": 23.9, "100 eV": 23.0, "200 eV": 17.8, "500 eV": 10.3, "1000 eV": 6.19}, "its_peak": {"eV": 70, "Å²": 23.9}, "BEB_rate_coefficient_for_Maxwellian_electrons_m³_per_s": {"kT = 2 eV": {"value": 9.6e-16, "with_the_methods'_highest_and_lowest_ionisation_energies": [9.6e-16, 1e-15]}, "kT = 3 eV": {"value": 6.3e-15, "with_the_methods'_highest_and_lowest_ionisation_energies": [6.3e-15, 6.6e-15]}, "kT = 5 eV": {"value": 3.6e-14, "with_the_methods'_highest_and_lowest_ionisation_energies": [3.6e-14, 3.7e-14]}, "kT = 10 eV": {"value": 1.7e-13, "with_the_methods'_highest_and_lowest_ionisation_energies": [1.7e-13, 1.8e-13]}}, "on_G₀W₀'s_levels": {"G₀W₀_levels_[binding_eV,kinetic_eV,electrons,make-up]": [[8.1, 31.0, 2, "99% C 2p"], [8.9, 29.2, 2, "85% C 2p"], [10.2, 26.7, 4, "72% C 2p"], [11.8, 30.1, 2, "81% C 2p"], [12.6, 36.2, 4, "77% C 2p"], [13.4, 33.3, 4, "70% C 2p, 28% H 1s"], [13.9, 26.6, 6, "60% C 2p, 37% H 1s"], [14.2, 24.4, 6, "61% C 2p, 32% H 1s"], [15.2, 19.5, 2, "63% C 2p, 23% Sn 5s"], [17.0, 26.0, 2, "59% C 2p, 29% H 1s"], [17.6, 35.8, 4, "48% C 2p, 25% C 2s"], [21.8, 38.0, 2, "53% C 2s, 22% H 1s"], [21.9, 33.7, 4, "52% C 2s, 39% H 1s"], [22.2, 42.4, 2, "56% C 2s, 29% C 2p"], [22.4, 31.5, 2, "50% C 2s, 27% H 1s"], [26.2, 38.4, 2, "66% C 2s, 22% C 2p"], [279.3, 435.5, 16, "99% C 1s", "DFT's"]], "BEB_cross_section_Å²": {"10 eV": 0.636, "12 eV": 1.97, "15 eV": 4.97, "20 eV": 11.2, "30 eV": 19.7, "50 eV": 25.9, "70 eV": 26.8, "100 eV": 25.5, "200 eV": 19.7, "500 eV": 11.3, "1000 eV": 6.76}, "its_peak": {"eV": 68, "Å²": 26.8}, "BEB_rate_coefficient_for_Maxwellian_electrons_m³_per_s": {"kT = 2 eV": 1.1e-15, "kT = 3 eV": 7.3e-15, "kT = 5 eV": 4.2e-14, "kT = 10 eV": 2e-13}, "agreement": "Its first level, at 8.13 eV, is 2% above ωB97M-V's vertical ionisation energy. Its peak is 12% above that on Hartree–Fock's levels, and its rate at kT = 3 eV is 15% above theirs."}, "in_ωB97M-V": {"dipole_moment_D": 1.58, "mean_polarisability_Å³": 20.1}, "atoms_in_ωB97X-D3(BJ)_Å": "Sn 0.000 0.000 0.000; C 3.003 -1.391 -1.460; C 2.264 -0.287 -1.785; C 0.849 -0.689 -1.907; C 0.859 -2.156 -1.745; C 2.132 -2.550 -1.436; H 4.073 -1.405 -1.241; H 2.631 0.736 -1.898; H 0.216 -0.230 -2.679; H -0.024 -2.795 -1.823; H 2.447 -3.569 -1.199; C -0.023 2.132 -0.084; H 1.003 2.521 -0.152; H -0.495 2.550 0.818; H -0.588 2.479 -0.963; C -1.995 -0.750 0.101; H -2.520 -0.337 0.975; H -1.985 -1.847 0.187; H -2.558 -0.475 -0.803; C 1.214 -0.729 1.580; H 0.592 -1.078 2.417; H 1.817 -1.569 1.207; H 1.891 0.058 1.942", "run_times": ["ωB97X-D3(BJ) relaxations of a neutral species, with its vibrations, and its single points in four functionals and with spin–orbit coupling, and its ions at that structure, its Hartree–Fock orbitals and its dipole in small fields, in PySCF (23 atoms): 1,302 s on 8 vCPUs (Intel Xeon).", "ωB97X-D3(BJ) single points of a neutral and its cation, with the neutral's Hartree–Fock orbitals and G0W0 levels, in PySCF (23 atoms): 216 s on 8 vCPUs (AMD EPYC)."]}